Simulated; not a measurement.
{"formula": "AlF3", "space_group": "R-3c", "property": "a dopant's or impurity's charge states, levels and formation energy", "of": {"defect": "Re on Al's site"}, "series": ["Guests on Al's site in AlF3 (R-3c)", "Re on Al's site in different crystals"], "results": {"r²SCAN": {"method": {"name": "r²SCAN supercell at one k-point, searched from several starting structures in PBEsol, corrected for its size, and set against HSE06's band edges", "program": "VASP 6.6.1 for the supercells and the alignment of the band edges, and our DFT code for the host's permittivities, gap in HSE06 and competing phases, with our own scripts for the search, the relaxations and the size correction", "known_error": "As it's run here, against 33 measured levels of 4d and 5d metals on a site (21 in Si or Ge), this method was 0.18 eV off on average, or 14% of the gap (35% at worst), and mostly too high, where guessing mid-gap is 26% off. Any that it didn't find in the gap (5) count as at its edge. That passed our mark. The tests of the method as it's run here weren't blind: the calculation, and our rules for which values count, were refined after results on those cases had been seen, though nothing was fitted to them. Formation energies were checked only for 8 interstitial 3d metals in Si, and were 0.43 eV (16%) from measured ones on average, and mostly too low.", "formation_energies": "They are VASP's, and aren't shifted to our DFT code's, since no repeat in that code gave one. Only one of the host's elements is set by our DFT code's formation energy of the host. VASP's PAW files here are lighter, and on 247 binary compounds such files' formation energies differed from our DFT code's by 2% on average, but by up to 0.6 eV an ion in oxides."}, "values": {"stable_charges": null, "transition_levels": null, "formation_energy_with_fermi_level_at_valence_band_top_eV": null, "formation_energy_with_fermi_level_in_mid_gap_eV": null}}, "HSE06": {"method": {"name": "HSE06 supercell at one k-point, with the atoms relaxed from where r²SCAN left them after a search in PBEsol, and also from where the other hybrid did, and corrected for its size", "program": "Our DFT code, after the semilocal runs in VASP 6.6.1, with our own scripts for the search, the relaxations and the size correction", "known_error": "As it's run here, against 33 measured levels of 4d and 5d metals on a site (21 in Si or Ge), this method was 0.12 eV off on average, or 10% of the gap (32% at worst), and mostly too high, where guessing mid-gap is 26% off. Any that it didn't find in the gap (6) count as at its edge. That passed our mark. The tests of the method as it's run here weren't blind: the calculation, and our rules for which values count, were refined after results on those cases had been seen, though nothing was fitted to them."}, "values": {"stable_charges": null, "transition_levels": null}}, "DD-RSH-CAM": {"method": {"name": "DD-RSH-CAM supercell at one k-point, with the atoms relaxed from where r²SCAN left them after a search in PBEsol, and also from where the other hybrid did, and corrected for its size", "program": "Our DFT code, after the semilocal runs in VASP 6.6.1, with our own scripts for the search, the relaxations and the size correction", "known_error": "As it's run here, against 31 measured levels of 4d and 5d metals on a site (21 in Si or Ge), this method was 0.17 eV off on average, or 13% of the gap (32% at worst), and mostly too high, where guessing mid-gap is 25% off. Any that it didn't find in the gap (6) count as at its edge. That passed our mark. It gave no value for 2 more. The tests of the method as it's run here weren't blind: the calculation, and our rules for which values count, were refined after results on those cases had been seen, though nothing was fitted to them."}, "values": {"stable_charges": null, "transition_levels": null}}}, "agreement": "No functional gave this defect settled charges or levels, so there are none to compare.", "explaining_quantities": {"about": "These are for the first supercell, and the charges that came out stable, except those whose energy is only an estimate. Each functional relaxes from the last one's structure, and stops once it's predicted to gain under 8 meV more (16 in r²SCAN, after its first step), so distances may be a few hundredths of an Å off its own minimum, or still the last one's. One k-point can split bonds that should be equal, by as much as 6% for a soft centre in a narrow gap, and so a splitting of that size doesn't show a real distortion. A guest's move off its site may be false too. Orbitals are Kohn–Sham ones at the supercell's one k-point, which misses the band edges, and count from that functional's own valence-band top with no correction for the cell's charge, so they aren't transition levels. The nearest atoms needn't all be bonded.", "host_band_edges_on_r²SCAN's_structure_with_the_mean_potentials_aligned": {"r²SCAN": {"valence_band_top_eV": 0.0, "conduction_band_bottom_eV": 9.08}, "HSE06": {"valence_band_top_eV": -1.18, "conduction_band_bottom_eV": 9.34}}, "r²SCAN": {"moments_and_shares": "within VASP's atomic spheres", "nearest_atoms_of_the_replaced_atom_Å": {"F": [1.8, 1.8, 1.8, 1.8, 1.8, 1.8]}, "by_charge": {"+3": {"is_settled": false, "nearest_atoms_Å": {"F": [1.83, 1.84, 1.84, 1.84, 1.86, 1.86]}, "guest_off_its_site_Å": 0.0, "largest_move_of_a_host_atom_Å": 0.26, "the_cell's_moment_μB": 1, "moment_on_the_guest_μB": 0.82, "highest_filled_orbital": {"eV": 0.45, "percent_on_the_guest": 61}, "lowest_empty_orbital": {"eV": 1.0, "percent_on_the_guest": 67}}, "+2": {"is_settled": false, "nearest_atoms_Å": {"F": [1.89, 1.9, 1.9, 1.9, 1.9, 1.9]}, "guest_off_its_site_Å": 0.01, "largest_move_of_a_host_atom_Å": 0.21, "the_cell's_moment_μB": 2, "moment_on_the_guest_μB": 1.67, "highest_filled_orbital": {"eV": 1.18, "percent_on_the_guest": 68}, "lowest_empty_orbital": {"eV": 1.81, "percent_on_the_guest": 70}}, "+1": {"is_settled": false, "nearest_atoms_Å": {"F": [1.95, 1.95, 1.95, 1.95, 1.95, 1.95]}, "guest_off_its_site_Å": 0.0, "largest_move_of_a_host_atom_Å": 0.22, "the_cell's_moment_μB": 3, "moment_on_the_guest_μB": 2.58, "highest_filled_orbital": {"eV": 2.32, "percent_on_the_guest": 73}, "lowest_empty_orbital": {"eV": 5.04, "percent_on_the_guest": 85}}, "0": {"is_settled": false, "nearest_atoms_Å": {"F": [2.01, 2.01, 2.01, 2.01, 2.03, 2.03]}, "guest_off_its_site_Å": 0.0, "largest_move_of_a_host_atom_Å": 0.3, "the_cell's_moment_μB": 2, "moment_on_the_guest_μB": 1.78, "highest_filled_orbital": {"eV": 5.97, "percent_on_the_guest": 88}, "lowest_empty_orbital": {"eV": 6.82, "percent_on_the_guest": 89}}, "-1": {"is_settled": false, "nearest_atoms_Å": {"F": [2.09, 2.1, 2.1, 2.1, 2.1, 2.1]}, "guest_off_its_site_Å": 0.0, "largest_move_of_a_host_atom_Å": 0.38, "the_cell's_moment_μB": 1, "moment_on_the_guest_μB": 0.9, "highest_filled_orbital": {"eV": 7.85, "percent_on_the_guest": 91}, "lowest_empty_orbital": {"eV": 8.95, "percent_on_the_guest": 92}}, "-2": {"is_settled": false, "nearest_atoms_Å": {"F": [1.95, 2.09, 2.28, 2.36, 2.36], "Al": [2.49]}, "guest_off_its_site_Å": 1.04, "largest_move_of_a_host_atom_Å": 1.69, "the_cell's_moment_μB": 4, "moment_on_the_guest_μB": 3.46, "highest_filled_orbital": {"eV": 6.2, "percent_on_the_guest": 82}, "lowest_empty_orbital": {"eV": 8.66, "percent_on_the_guest": 91}}}}, "HSE06": {"moments_and_shares": "Hirshfeld's and Voronoi's, in our DFT code", "nearest_atoms_of_the_replaced_atom_Å": {"F": [1.8, 1.8, 1.8, 1.8, 1.8, 1.8]}, "by_charge": {"+3": {"is_settled": false, "nearest_atoms_Å": {"F": [1.8, 1.81, 1.82, 1.83, 1.84, 1.84]}, "guest_off_its_site_Å": 0.0, "largest_move_of_a_host_atom_Å": 0.26, "the_cell's_moment_μB": 1, "moment_on_the_guest_μB": 0.73, "highest_filled_orbital": {"eV": 0.79, "percent_on_the_guest": 52}, "lowest_empty_orbital": {"eV": 2.82, "percent_on_the_guest": 58}}, "+2": {"is_settled": false, "nearest_atoms_Å": {"F": [1.87, 1.87, 1.87, 1.88, 1.88, 1.88]}, "guest_off_its_site_Å": 0.01, "largest_move_of_a_host_atom_Å": 0.19, "the_cell's_moment_μB": 2, "moment_on_the_guest_μB": 1.53, "highest_filled_orbital": {"eV": 1.6, "percent_on_the_guest": 57}, "lowest_empty_orbital": {"eV": 3.77, "percent_on_the_guest": 62}}, "+1": {"is_settled": false, "nearest_atoms_Å": {"F": [1.94, 1.93, 1.94, 1.94, 1.94, 1.94]}, "guest_off_its_site_Å": 0.0, "largest_move_of_a_host_atom_Å": 0.2, "the_cell's_moment_μB": 3, "moment_on_the_guest_μB": 2.4, "highest_filled_orbital": {"eV": 2.75, "percent_on_the_guest": 62}, "lowest_empty_orbital": {"eV": 7.06, "percent_on_the_guest": 70}}, "0": {"is_settled": false, "nearest_atoms_Å": {"F": [1.99, 1.99, 2.0, 2.0, 2.02, 2.02]}, "guest_off_its_site_Å": 0.0, "largest_move_of_a_host_atom_Å": 0.28, "the_cell's_moment_μB": 2, "moment_on_the_guest_μB": 1.67, "highest_filled_orbital": {"eV": 6.39, "percent_on_the_guest": 72}, "lowest_empty_orbital": {"eV": 8.87, "percent_on_the_guest": 72}}, "-1": {"is_settled": false, "nearest_atoms_Å": {"F": [2.08, 2.08, 2.08, 2.08, 2.08, 2.08]}, "guest_off_its_site_Å": 0.0, "largest_move_of_a_host_atom_Å": 0.36, "the_cell's_moment_μB": 1, "moment_on_the_guest_μB": 0.86, "highest_filled_orbital": {"eV": 8.35, "percent_on_the_guest": 75}, "lowest_empty_orbital": {"eV": 10.93, "percent_on_the_guest": 73}}, "-2": {"is_settled": false, "nearest_atoms_Å": {"F": [1.92, 2.08, 2.27, 2.37, 2.39], "Al": [2.48]}, "guest_off_its_site_Å": 1.05, "largest_move_of_a_host_atom_Å": 1.68, "the_cell's_moment_μB": 4, "moment_on_the_guest_μB": 3.4, "highest_filled_orbital": {"eV": 6.49, "percent_on_the_guest": 65}, "lowest_empty_orbital": {"eV": 10.36, "percent_on_the_guest": 71}}}}, "DD-RSH-CAM": {"moments_and_shares": "Hirshfeld's and Voronoi's, in our DFT code", "nearest_atoms_of_the_replaced_atom_Å": {"F": [1.77, 1.77, 1.77, 1.77, 1.77, 1.77]}, "by_charge": {"+4": {"is_settled": false, "nearest_atoms_Å": {"F": [1.74, 1.74, 1.75, 1.75, 1.75, 1.75]}, "guest_off_its_site_Å": 0.0, "largest_move_of_a_host_atom_Å": 0.55, "the_cell's_moment_μB": 0, "highest_filled_orbital": {"eV": 0.23, "percent_on_the_guest": 0}, "lowest_empty_orbital": {"eV": 6.01, "percent_on_the_guest": 58}}, "+3": {"is_settled": false, "nearest_atoms_Å": {"F": [1.76, 1.77, 1.8, 1.8, 1.81, 1.81]}, "guest_off_its_site_Å": 0.0, "largest_move_of_a_host_atom_Å": 0.31, "the_cell's_moment_μB": 1, "moment_on_the_guest_μB": 0.76, "highest_filled_orbital": {"eV": 0.45, "percent_on_the_guest": 51}, "lowest_empty_orbital": {"eV": 6.97, "percent_on_the_guest": 61}}, "+2": {"is_settled": false, "nearest_atoms_Å": {"F": [1.84, 1.85, 1.85, 1.85, 1.85, 1.85]}, "guest_off_its_site_Å": 0.0, "largest_move_of_a_host_atom_Å": 0.22, "the_cell's_moment_μB": 2, "moment_on_the_guest_μB": 1.58, "highest_filled_orbital": {"eV": 1.45, "percent_on_the_guest": 57}, "lowest_empty_orbital": {"eV": 8.14, "percent_on_the_guest": 65}}, "+1": {"is_settled": false, "nearest_atoms_Å": {"F": [1.91, 1.91, 1.92, 1.92, 1.92, 1.92]}, "guest_off_its_site_Å": 0.0, "largest_move_of_a_host_atom_Å": 0.23, "the_cell's_moment_μB": 3, "moment_on_the_guest_μB": 2.47, "highest_filled_orbital": {"eV": 2.81, "percent_on_the_guest": 63}, "lowest_empty_orbital": {"eV": 12.14, "percent_on_the_guest": 70}}, "0": {"is_settled": false, "nearest_atoms_Å": {"F": [1.96, 1.97, 1.98, 1.98, 1.99, 2.0]}, "guest_off_its_site_Å": 0.01, "largest_move_of_a_host_atom_Å": 0.32, "the_cell's_moment_μB": 2, "moment_on_the_guest_μB": 1.7, "highest_filled_orbital": {"eV": 7.32, "percent_on_the_guest": 74}, "lowest_empty_orbital": {"eV": 14.27, "percent_on_the_guest": 71}}, "-1": {"is_settled": false, "nearest_atoms_Å": {"F": [2.05, 2.06, 2.06, 2.06, 2.07, 2.08]}, "guest_off_its_site_Å": 0.01, "largest_move_of_a_host_atom_Å": 0.4, "the_cell's_moment_μB": 1, "moment_on_the_guest_μB": 0.87, "highest_filled_orbital": {"eV": 9.61, "percent_on_the_guest": 76}, "lowest_empty_orbital": {"eV": 16.31, "percent_on_the_guest": 2}}, "-2": {"is_settled": false, "nearest_atoms_Å": {"F": [1.91, 2.08, 2.22, 2.32, 2.39], "Al": [2.5]}, "guest_off_its_site_Å": 1.05, "largest_move_of_a_host_atom_Å": 1.84, "the_cell's_moment_μB": 4, "moment_on_the_guest_μB": 3.48, "highest_filled_orbital": {"eV": 8.15, "percent_on_the_guest": 45}, "lowest_empty_orbital": {"eV": 15.79, "percent_on_the_guest": 55}}, "-3": {"is_settled": false, "nearest_atoms_Å": {"F": [1.93, 2.09, 2.33, 2.56], "Al": [2.52, 2.63]}, "guest_off_its_site_Å": 1.07, "largest_move_of_a_host_atom_Å": 1.88, "the_cell's_moment_μB": 3, "moment_on_the_guest_μB": 2.76, "highest_filled_orbital": {"eV": 9.0, "percent_on_the_guest": 55}, "lowest_empty_orbital": {"eV": 15.62, "percent_on_the_guest": 56}}, "-4": {"is_settled": false, "nearest_atoms_Å": {"F": [2.07, 2.08, 2.1, 2.25, 2.28], "Al": [2.39, 2.42]}, "guest_off_its_site_Å": 0.48, "largest_move_of_a_host_atom_Å": 2.04, "the_cell's_moment_μB": 0, "highest_filled_orbital": {"eV": 9.05, "percent_on_the_guest": 68}, "lowest_empty_orbital": {"eV": 15.99, "percent_on_the_guest": 16}}}}}, "structure": {"host": {"relaxed_in": "r²SCAN", "relaxed_by": "our DFT code", "cell": {"a": 4.884, "c": 12.484}, "sites": [["Al", "6b", 0, 0, 0], ["F", "18e", 0.4135, 0, 0.25]], "starting_structure": "a measured one from the Crystallography Open Database"}, "defect_in_r²SCAN": {"supercell_vectors_Å": [[-4.884, -8.459, 0.0], [-9.768, 0.0, 0.0], [-4.884, -2.82, -8.323]], "the_16_nearest_atoms_from_the_guest_by_charge_Å": {"+3, not settled": [["F", -0.67, -1.33, -1.08], ["F", 0.67, 1.33, 1.08], ["F", -0.85, 1.22, -1.09], ["F", 0.85, -1.21, 1.1], ["F", 1.53, 0.1, -1.06], ["F", -1.53, -0.1, 1.06], ["F", 1.34, -3.09, -0.96], ["F", -1.33, 3.09, 0.96], ["F", -2.01, -2.71, 0.97], ["F", 2.02, 2.72, -0.96], ["F", -3.36, 0.39, -0.97], ["F", 3.36, -0.39, 0.97], ["F", 1.01, -1.74, -3.04], ["F", 1.0, 1.75, -3.04], ["F", -2.01, -0.01, -3.04], ["F", -1.0, -1.75, 3.04]], "+2, not settled": [["F", -0.61, -1.4, -1.12], ["F", -1.53, -0.17, 1.1], ["F", 0.91, -1.23, 1.11], ["F", 1.53, 0.18, -1.1], ["F", -0.91, 1.24, -1.11], ["F", 0.61, 1.41, 1.12], ["F", 1.37, -3.11, -0.98], ["F", -2.01, -2.73, 0.98], ["F", -3.38, 0.38, -0.99], ["F", -1.36, 3.12, 0.98], ["F", 3.38, -0.37, 0.99], ["F", 2.02, 2.74, -0.98], ["Al", 0.03, -2.93, -2.17], ["Al", -2.53, -1.48, 2.17], ["Al", 2.56, -1.44, 2.17], ["Al", -2.55, 1.45, -2.17]], "+1, not settled": [["F", -1.59, -0.21, 1.11], ["F", -0.61, -1.48, -1.12], ["F", 0.61, 1.48, 1.12], ["F", 1.59, 0.21, -1.11], ["F", -0.97, 1.27, -1.12], ["F", 0.97, -1.27, 1.12], ["F", -1.39, 3.12, 0.99], ["F", 1.39, -3.12, -0.99], ["F", 2.01, 2.76, -0.99], ["F", -2.01, -2.76, 0.99], ["F", -3.4, 0.36, -1.0], ["F", 3.4, -0.36, 1.0], ["Al", -0.01, 2.9, 2.14], ["Al", 0.01, -2.9, -2.14], ["Al", -2.51, -1.45, 2.14], ["Al", -2.51, 1.44, -2.14]], "0, not settled": [["F", -0.65, -1.52, -1.14], ["F", -1.0, 1.3, -1.16], ["F", 0.65, 1.52, 1.14], ["F", 1.0, -1.3, 1.16], ["F", 1.67, 0.19, -1.15], ["F", -1.67, -0.19, 1.15], ["Al", -0.01, -2.87, -2.11], ["Al", -2.49, -1.42, 2.11], ["Al", 2.49, 1.42, -2.11], ["Al", 0.01, 2.87, 2.12], ["F", 1.4, -3.13, -1.0], ["F", -1.4, 3.13, 1.0], ["Al", -2.48, 1.44, -2.12], ["F", 2.01, 2.77, -1.0], ["F", -2.01, -2.77, 1.0], ["Al", 2.49, -1.44, 2.12]], "-1, not settled": [["F", 1.01, -1.43, 1.15], ["F", -1.75, -0.17, 1.14], ["F", 1.75, 0.17, -1.14], ["F", -1.01, 1.43, -1.15], ["F", -0.74, -1.6, -1.14], ["F", 0.74, 1.6, 1.14], ["Al", -0.03, -2.85, -2.09], ["Al", 2.46, -1.45, 2.09], ["Al", 0.03, 2.85, 2.09], ["Al", -2.48, -1.41, 2.09], ["Al", 2.48, 1.41, -2.09], ["Al", -2.46, 1.45, -2.1], ["F", 1.4, -3.13, -1.01], ["F", -2.01, -2.78, 1.01], ["F", -1.4, 3.13, 1.0], ["F", 2.01, 2.79, -1.01]], "-2, not settled": [["F", 0.31, 1.92, -0.16], ["F", -0.15, -2.06, -0.33], ["F", 2.21, -0.39, -0.41], ["F", 1.02, 0.82, 1.96], ["F", -1.17, -0.82, 1.88], ["Al", -1.97, 0.77, -1.32], ["F", 1.43, -1.84, 1.81], ["F", -1.64, -0.61, -2.51], ["F", 1.51, 1.16, -2.41], ["F", -3.09, -0.33, -0.35], ["F", -1.04, 1.91, -2.46], ["F", -1.04, 2.59, 1.84], ["F", -2.48, 2.26, -0.3], ["Al", 2.98, 0.81, -1.37], ["F", 2.65, 2.23, -0.32], ["Al", 0.45, 2.2, 2.8]]}}}, "notes": {"on all the methods": ["Charges from +4 to −4 were calculated, in a supercell of 64 atoms whose images lie 9.8 Å apart. There, at one mean-value k-point, away from Γ, VASP relaxed 42 defect structures with PBEsol, and then, with r²SCAN, the best at each charge that the defect held. A relaxation stops, often at its first step in the second functional, once it is predicted to gain under 4 meV more in the first or 8 meV in the second (16 after its first step), and that gain is counted. One that runs out of steps may have up to 50 meV left. The size correction (after Kumagai and Oba) uses a static permittivity of 4.7 to 5.0 by axis.", "Only the nearest neighbours are listed, so longer bonds may be left out.", "Every value leaves out spin–orbit coupling, which in r²SCAN hardly changes the host's gap. It is strong in the 5d shell of Re, so any level or spin that involves that shell is less sure.", "The host was relaxed with its symmetry kept. On a coarser k-mesh that both codes took, VASP's gap with the supercell's PAW files differs from our DFT code's in HSE06 by −0.041 eV (−0.4%), and in DD-RSH-CAM by −0.172 eV (−1.1%). The conduction-band bottom is set by our DFT code's gap, so depths below it from VASP's cells would change by as much against VASP's own.", "DD-RSH-CAM's share of exact exchange comes from the electronic permittivity in r²SCAN, and wasn't made self-consistent. Fitted to the screening in the random-phase approximation on r²SCAN's bands, its inverse range is 1.55 Å⁻¹.", "The search can miss a lower structure. In the quickest 59 settled defects of a random sample, twelve further random starting structures at each charge that they held lowered the least energy at some Fermi level by over 0.1 eV in 8, in r²SCAN's first supercell, and by up to 1.3 eV (26% of that gap). This record's search had no such random structures.", "To scale any error here, 0.1 eV is 0.95% of this crystal's gap in HSE06. The tests and other runs of ours that the methods' notes cite mostly used earlier builds of the programs."], "on r²SCAN": ["The band edges are HSE06's, by our DFT code, 10.5 eV apart, with the top placed by VASP. Aligned by the mean electrostatic potential, HSE06's valence-band top lies 1.18 eV below r²SCAN's, and its conduction-band bottom 0.26 eV above r²SCAN's, whose gap is 9.08 eV with the supercell's settings. Unless it is said below, a deep level stays put while those edges move, so its depth changes by that edge's shift.", "The defect's levels aren't settled, since at a charge of −2 a run didn't finish or didn't settle.", "The study goes on without counting those runs of the defect, so none of the numbers below is settled. As the Fermi level rises through the gap, the defect's charge goes from +3 to +2, then +1, then 0, then −1, then −2. (+3/+2) lies 0.49 eV above the valence-band top and 10.02 eV below the conduction-band bottom. (+2/+1) lies 2.10 eV above the valence-band top and 8.41 eV below the conduction-band bottom. (+1/0) lies 6.21 eV above the valence-band top and 4.30 eV below the conduction-band bottom. (0/−1) lies 8.89 eV above the valence-band top and 1.63 eV below the conduction-band bottom. (−1/−2) lies 9.71 eV above the valence-band top and 0.81 eV below the conduction-band bottom.", "At a charge of +3, with one unpaired electron and 80% of the atoms' spin on one Re, it has 6 F at 1.83 to 1.86 Å, where Al had 6 F at 1.80 Å. At a charge of +2, with two unpaired electrons and 84% of the atoms' spin on one Re, it has 6 F at 1.90 Å, where Al had 6 F at 1.80 Å. At a charge of +1, with three unpaired electrons and 87% of the atoms' spin on one Re, it has 6 F at 1.95 Å, where Al had 6 F at 1.80 Å. At a charge of 0, with two unpaired electrons and 91% of the atoms' spin on one Re, it has 6 F at 2.01 to 2.03 Å, where Al had 6 F at 1.80 Å. At a charge of −1, with one unpaired electron and 95% of the atoms' spin on one Re, it has 6 F at 2.10 Å, where Al had 6 F at 1.80 Å.", "Formation energy, not settled: 1.69 eV with the Fermi level in mid-gap (−6.17 eV at the valence-band top and 0.20 eV at the conduction-band bottom), under the conditions of growth that favour the defect most, with chemical potentials, counted from the elements at 0 K, of 0.00 eV for Re and −6.94 eV for Al, in equilibrium with elemental Re and solid ReF₄ from our own calculations. Where the energy is below zero, the defect would form until it had moved the Fermi level.", "At a charge of 0 the defect can capture a hole from the valence-band top, which frees 6.21 eV. Its luminescence isn't settled, since its levels aren't, so these numbers are only for information. The atoms then move, by 1.1 amu^½ Å in mass-weighted distance, and give 1.33 eV to phonons, so the emission peaks at 4.89 eV. Of that relaxation, 0.67 eV is the correction for the cell's size, mostly for the ions' polarisation beyond it. The motion and its forces are only those within the cell. By the forces that set off that motion, the phonons' mean energy is 85 meV, and so the Huang–Rhys factor is 16. That makes the band 0.79 eV wide at half its height in the cold, and 0.82 eV at 300 K. The two states' parabolas cross 4.5 eV up, which is the classical barrier to capture without light. Any error in HSE06's gap passes into these energies.", "At a charge of −2 at least one starting structure didn't settle, or moved atoms too far out for this cell, and is left out. Where Re has a partly filled d or f shell, its levels are less sure, since r²SCAN misplaces such a shell.", "The chemical potentials rest on energies at 0 K in r²SCAN, by our DFT code, of the elements, the host and any competing phases, each relaxed within its symmetry and searched for lower magnetic states in small cells. Those phases were picked from lists of known and predicted crystals by earlier calculations and learned potentials' estimates, so one may have been missed. Unmeasured cells that seem to be only the host with a little of the guest weren't counted.", "The potentials depend on a compound of which our lists have no measured structure. If it isn't really so stable, the defect would usually cost less."], "on HSE06": ["The defect's levels aren't settled, since at a charge of −2 a run didn't finish or didn't settle. The study goes on without counting those runs of the defect, so none of the numbers below is settled.", "Our DFT code then relaxed the perfect cell and 14 of the defect's structures in HSE06, on the same lattice. The perfect cell's atoms moved by up to 0.01 Å, which gained 0.02 eV, and the defect's structures were given the same moves beforehand. The valence-band top and the gap of 10.54 eV are HSE06's by our DFT code for the crystal's own cell, whose atoms were relaxed likewise, but on a k-mesh and with its symmetry kept. That widened the gap by 0.03 eV.", "At each structure's end our DFT code searched for a lower electronic state, with the net spin free. The atoms were held in that search, so it can miss a state that is lower only once they have moved. For the states that count it found none more than 0.03 eV lower.", "At a charge of −4 the defect was also relaxed from the structure and spin that it has in DD-RSH-CAM, which gave no clearly lower state that it holds tightly. At a charge of −3 the defect was also relaxed from the structure and spin that it has in DD-RSH-CAM, which gave no clearly lower state that it holds tightly.", "As the Fermi level rises through the gap, the defect's charge goes from +3 to +2, then +1, then 0, then −1, then −2. (+3/+2) lies 0.50 eV above the valence-band top and 10.04 eV below the conduction-band bottom. (+2/+1) lies 2.12 eV above the valence-band top and 8.42 eV below the conduction-band bottom. (+1/0) lies 6.28 eV above the valence-band top and 4.26 eV below the conduction-band bottom. (0/−1) lies 8.99 eV above the valence-band top and 1.56 eV below the conduction-band bottom. (−1/−2) lies 9.78 eV above the valence-band top and 0.76 eV below the conduction-band bottom.", "Counting from the valence-band top, the study from r²SCAN's energies, in HSE06's gap of 10.52 eV on r²SCAN's structure, has (+3/+2) at 0.49 eV; (+2/+1) at 2.10 eV; (+1/0) at 6.21 eV; (0/−1) at 8.89 eV; (−1/−2) at 9.71 eV.", "At a charge of +3, with one unpaired electron and 73% of the atoms' spin on one Re, it has 6 F at 1.80 to 1.84 Å, where Al had 6 F at 1.80 Å. At a charge of +2, with two unpaired electrons and 77% of the atoms' spin on one Re, it has 6 F at 1.87 Å, where Al had 6 F at 1.80 Å. At a charge of +1, with three unpaired electrons and 80% of the atoms' spin on one Re, it has 6 F at 1.94 Å, where Al had 6 F at 1.80 Å. At a charge of 0, with two unpaired electrons and 84% of the atoms' spin on one Re, it has 6 F at 1.99 to 2.02 Å, where Al had 6 F at 1.80 Å. At a charge of −1, with one unpaired electron and 86% of the atoms' spin on one Re, it has 6 F at 2.08 Å, where Al had 6 F at 1.80 Å.", "The defect's own relaxation in HSE06 gained 0.25 eV at +4, 0.09 eV at +3, 0.06 eV at +2, 0.02 eV at +1, 0.01 eV at 0, 0.01 eV at −1, 0.01 eV at −2, 0.02 eV at −3 and 0.03 eV at −4.", "At a charge of 0 the defect can capture a hole from the valence-band top, which frees 6.28 eV. Its luminescence isn't settled, since its levels aren't, so these numbers are only for information. The atoms then move, by 1.1 amu^½ Å in mass-weighted distance, and give 1.39 eV to phonons, so the emission peaks at 4.90 eV. Of that relaxation, 0.69 eV is the correction for the cell's size, mostly for the ions' polarisation beyond it. The motion and its forces are only those within the cell. By the forces that set off that motion, the phonons' mean energy is 86 meV, and so the Huang–Rhys factor is 16. That makes the band 0.81 eV wide at half its height in the cold, and 0.84 eV at 300 K. The two states' parabolas cross 4.3 eV up, which is the classical barrier to capture without light. Any error in HSE06's gap passes into these energies.", "At a charge of −2 at least one starting structure didn't settle, or moved atoms too far out for this cell, and is left out. Where Re has a partly filled d or f shell, its levels are less sure, since its starting structures and spins come from semilocal functionals, and a hybrid too can misplace such a shell."], "on DD-RSH-CAM": ["The defect's levels aren't settled, since at a charge of −2 a run didn't finish or didn't settle. The study goes on without counting those runs of the defect, so none of the numbers below is settled.", "Our DFT code then relaxed the perfect cell and 14 of the defect's structures in DD-RSH-CAM, on the same lattice. The perfect cell's atoms moved by up to 0.14 Å, which gained 0.98 eV, and the defect's structures were given the same moves beforehand. The valence-band top and the gap of 15.53 eV are DD-RSH-CAM's by our DFT code for the crystal's own cell, whose atoms were relaxed likewise, but on a k-mesh and with its symmetry kept. That widened the gap by 0.12 eV. DD-RSH-CAM's share of exact exchange falls from 100% at short range to 51% at long range, which is the inverse of the crystal's electronic permittivity, and is half way between at 0.3 Å.", "At each structure's end our DFT code searched for a lower electronic state, with the net spin free. The atoms were held in that search, so it can miss a state that is lower only once they have moved. For the states that count it found none more than 0.03 eV lower.", "At a charge of −3 the defect was also relaxed from the structure and spin that it has in HSE06, which gave no clearly lower state that it holds tightly.", "As the Fermi level rises through the gap, the defect's charge goes from +4 to +3, then +2, then +1, then 0, then −1, then −2, then −3, then −4. (+4/+3) lies 0.65 eV above the valence-band top and 14.88 eV below the conduction-band bottom. (+3/+2) lies 2.35 eV above the valence-band top and 13.17 eV below the conduction-band bottom. (+2/+1) lies 4.28 eV above the valence-band top and 11.25 eV below the conduction-band bottom. (+1/0) lies 9.33 eV above the valence-band top and 6.20 eV below the conduction-band bottom. (0/−1) lies 12.40 eV above the valence-band top and 3.12 eV below the conduction-band bottom. (−1/−2) lies 13.44 eV above the valence-band top and 2.09 eV below the conduction-band bottom. (−2/−3) lies 15.05 eV above the valence-band top and 0.47 eV below the conduction-band bottom. (−3/−4) lies 15.17 eV above the valence-band top and 0.36 eV below the conduction-band bottom.", "Counting from the valence-band top, the study from r²SCAN's energies, in HSE06's gap of 10.5 eV, has (+3/+2) at 0.49 eV; (+2/+1) at 2.10 eV; (+1/0) at 6.21 eV; (0/−1) at 8.89 eV; (−1/−2) at 9.71 eV. That puts (+3/+2) 10.02 eV, (+2/+1) 8.41 eV, (+1/0) 4.30 eV, (0/−1) 1.63 eV and (−1/−2) 0.81 eV below HSE06's conduction-band bottom.", "At a charge of +4, it has 6 F at 1.75 Å, where Al had 6 F at 1.77 Å. At a charge of +3, with one unpaired electron and 75% of the atoms' spin on one Re, it has 6 F at 1.76 to 1.81 Å, where Al had 6 F at 1.77 Å. At a charge of +2, with two unpaired electrons and 79% of the atoms' spin on one Re, it has 6 F at 1.85 Å, where Al had 6 F at 1.77 Å. At a charge of +1, with three unpaired electrons and 82% of the atoms' spin on one Re, it has 6 F at 1.92 Å, where Al had 6 F at 1.77 Å. At a charge of 0, with two unpaired electrons and 85% of the atoms' spin on one Re, it has 6 F at 1.96 to 2.00 Å, where Al had 6 F at 1.77 Å.", "The defect's own relaxation in DD-RSH-CAM gained 0.42 eV at +4, 0.17 eV at +3, 0.08 eV at +2, 0.04 eV at +1, 0.06 eV at 0, 0.11 eV at −1, 0.26 eV at −2, 0.36 eV at −3 and 0.49 eV at −4.", "At a charge of 0 the defect can capture a hole from the valence-band top, which frees 9.33 eV. Its luminescence isn't settled, since its levels aren't, so these numbers are only for information. The atoms then move, by 1.1 amu^½ Å in mass-weighted distance, and give 1.49 eV to phonons, so the emission peaks at 7.84 eV. Of that relaxation, 0.68 eV is the correction for the cell's size, mostly for the ions' polarisation beyond it. The motion and its forces are only those within the cell. By the forces that set off that motion, the phonons' mean energy is 91 meV, and so the Huang–Rhys factor is 16. That makes the band 0.87 eV wide at half its height in the cold, and 0.89 eV at 300 K. The two states' parabolas cross 10.3 eV up, which is the classical barrier to capture without light. Any error in DD-RSH-CAM's gap passes into these energies.", "At a charge of −2 at least one starting structure didn't settle, or moved atoms too far out for this cell, and is left out. Where Re has a partly filled d or f shell, its levels are less sure, since its starting structures and spins come from semilocal functionals, and a hybrid too can misplace such a shell."]}, "run_times": ["HSE06 single point, with a search for lower states, in our DFT code, 2 runs (64 atoms): 109 to 230 s each on 8 vCPUs (AMD EPYC, Intel Xeon).", "HSE06 relaxation, with a search for lower states, in our DFT code, 15 runs (64 atoms): 71 to 1,954 s each on 8 vCPUs (AMD EPYC, Intel Xeon).", "HSE06 band edges of the host in our DFT code (8 atoms): 6 s on 16 vCPUs (AMD EPYC).", "HSE06 relaxation of the host's own cell in our DFT code (8 atoms): 19 s on 8 vCPUs (AMD EPYC).", "HSE06 band edges of the host in our DFT code (8 atoms): 10 s on 8 vCPUs (AMD EPYC).", "DD-RSH-CAM single point, with a search for lower states, in our DFT code, 2 runs (64 atoms): 190 to 289 s each on 8 vCPUs (AMD EPYC).", "DD-RSH-CAM relaxation, with a search for lower states, in our DFT code, 16 runs (64 atoms): 182 to 4,760 s each on 8 vCPUs (AMD EPYC, Intel Xeon).", "DD-RSH-CAM band edges of the host in our DFT code (8 atoms): 11 s on 16 vCPUs (AMD EPYC).", "DD-RSH-CAM relaxation of the host's own cell in our DFT code (8 atoms): 32 s on 8 vCPUs (AMD EPYC).", "DD-RSH-CAM band edges of the host in our DFT code (8 atoms): 18 s on 8 vCPUs (AMD EPYC)."]}